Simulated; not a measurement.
{"formula": "Hf3Mn2Ir", "space_group": "P4/mmm", "property": "magnetic moments under pressure", "method": {"name": "r²SCAN, from cells of slightly less and more volume with the shape and atoms relaxed, at 0 K", "program": "dft", "known_error": "In our tests of r²SCAN on three strongly magnetic metals, the net moment's fall with pressure was within 12% of the measured one in two of them, but three times too small in YFe₂, and in 29 crystals whose d ln m/d ln V was 1 or more, another meta-GGA found no magnetic order in half, and typically differed by a factor of two in the rest."}, "notes": ["The values leave out spin–orbit coupling.", "The remaining notes are on the crystal's structure and ground state.", "r²SCAN can give a metal moments that are too large, or that the real one lacks, and can choose the wrong order."], "values": {"log_moment_slope_with_log_volume": 7.08, "hydrostatic_bulk_modulus_GPa": 181}, "structure": {"cell": {"a": 3.181, "c": 9.583}, "sites": [["Hf", "1a", 0, 0, 0], ["Hf", "2g", 0, 0, 0.323], ["Mn", "2h", 0.5, 0.5, 0.1672], ["Ir", "1d", 0.5, 0.5, 0.5]], "relaxed_in": "r²SCAN", "starting_structure": "a calculated one from the Alexandria database"}, "ground_state": {"method": "r²SCAN", "program": "dft", "energy_above_hull_meV_per_atom": 129, "magnetic_order": "ferromagnetic"}, "notes_on_the_results": {"notes": ["With 2% less and more volume (steps of 0.02 in ln V), and the shape and atoms relaxed, in the same magnetic order, the pressure changes by +3.77 and −3.45 GPa, which is a bulk modulus of 181 GPa. Each 1% of volume changes a by 0.35% and c by 0.30%.", "The integral of the spin density's size, which is 0.32 μB per atom, changes by −13.28% when squeezed and by +15.06% when stretched, so d ln m/d ln V is 7.08. The net moment changes by −0.054 and +0.056 μB per formula unit."]}, "run_times": {"this_property": ["r²SCAN relaxation in a fixed cell, 5 runs (6 atoms, 968 k-points, spin-polarised): from 23 s (3 steps) to 40 s (4 steps) on 16 vCPUs (Intel Xeon), summing to 2.4 min."]}}